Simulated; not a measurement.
{"formula": "YSc2As", "space_group": "Cmcm", "property": "a calculation that gave no result", "of": {"calculation": "the spins' linear response", "settings": {"transition": "Néel", "functional": "r2SCAN"}}, "method": {"name": "the spins' linear response, for the crystal as relaxed in r²SCAN", "program": "dft"}, "notes": ["The remaining notes are on the crystal's structure and ground state.", "r²SCAN can give a metal moments that are too large, or that the real one lacks, and can choose the wrong order."], "structure": {"cell": {"a": 3.903, "b": 11.247, "c": 8.53}, "sites": [["Y", "4c", 0, 0.0592, 0.25], ["Sc", "8f", 0, 0.3577, 0.0533], ["As", "4c", 0, 0.7608, 0.25]], "relaxed_in": "r²SCAN", "starting_structure": "a calculated one from the Alexandria database"}, "ground_state": {"method": "r²SCAN", "program": "dft", "energy_above_hull_meV_per_atom": 53, "magnetic_order": "antiferromagnetic"}, "notes_on_the_results": {"notes": ["The calculation in r²SCAN gave no ordering temperature. The response couldn't be completed, as happens where a moment dies on the finer mesh or the state is unstable, so there are no values."]}, "run_times": {"this_calculation": ["r²SCAN single point (16 atoms, 48 k-points, spin-polarised, light settings): 32 s on 4 vCPUs (Intel Xeon).", "r²SCAN single point with exchange couplings, stopped by an error (16 atoms, 324 k-points, spin-polarised): 3.4 min on 16 vCPUs (AMD EPYC).", "Together these used 56 vCPU-minutes."]}}